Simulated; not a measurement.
{"formula": "SiC", "space_group": "P6_3mc", "property": "a dopant's or impurity's charge states, levels and formation energy", "of": {"defect": "In on C's site", "site": ["C", "2b", "1/3", "2/3", 0.4381]}, "series": ["Guests on C's site in SiC (P6_3mc)", "In on C's site in different crystals"], "results": {"r²SCAN": {"method": {"name": "r²SCAN supercell at one k-point, searched from several starting structures in PBEsol, corrected for its size, and set against HSE06's band edges, with the energies of the states that are stable or nearly so from a larger supercell of 184 atoms", "program": "VASP 6.6.1 for the supercells and the alignment of the band edges, and our DFT code for the host's permittivities, gap in HSE06 and competing phases, with our own scripts for the search, the relaxations and the size correction", "known_error": "As it's run here, 23 levels of single acceptors were 0.20 eV from measured ones on average, or 48% of their mean depth, and mostly too deep. It gave no value for 1 more, which may be the harder ones. The tests of the method as it's run here weren't blind: the calculation, and our rules for which values count, were refined after results on those cases had been seen, though nothing was fitted to them. With earlier builds and no larger supercell, a blind test missed our pass mark on 15 acceptors, whose depths were 0.20 eV from measured ones on average (75% of the mean depth), and mostly too large. Formation energies were checked only for 8 interstitial 3d metals in Si, and were 0.43 eV (16%) from measured ones on average, and mostly too low.", "formation_energies": "They are VASP's, all lowered by 0.02 eV, which is our DFT code's difference from it on single points at a charge of +1, each with its own elements. That is because VASP's PAW files here are lighter."}, "values": {"host_band_gap_in_HSE06_eV": 3.14, "stable_charges": [4, 3, 2, 1, 0, -1], "transition_levels": [{"charges": "+4/+3", "above_valence_band_eV": 0.29, "below_conduction_band_eV": 2.85}, {"charges": "+3/+2", "above_valence_band_eV": 0.57, "below_conduction_band_eV": 2.57}, {"charges": "+2/+1", "above_valence_band_eV": 1.16, "below_conduction_band_eV": 1.98}, {"charges": "+1/0", "above_valence_band_eV": 1.78, "below_conduction_band_eV": 1.36}, {"charges": "0/-1", "above_valence_band_eV": 2.22, "below_conduction_band_eV": 0.92}], "formation_energy_with_fermi_level_at_valence_band_top_eV": {"+5": 5.71, "+4": 5.52, "+3": 5.81, "+2": 6.38, "+1": 7.53, "0": 9.31, "-1": 11.54}, "formation_energy_with_fermi_level_in_mid_gap_eV": 9.1, "growth_for_these_energies": {"favours_the_defect": "most", "chemical_potentials_from_elements_at_0_K_eV": {"In": 0.0, "C": -0.59}, "in_equilibrium_with": ["elemental In", "elemental Si"]}, "unpaired_electrons": {"+4": 1, "+3": null, "+2": null, "+1": null, "0": 1, "-1": 0}, "capture_of_a_carrier": {"charge_before": -1, "captures": "hole", "zero_phonon_line_eV": 2.22, "relaxation_energy_eV": 0.31, "mean_phonon_energy_meV": 82, "huang_rhys_factor": 3.8, "classical_barrier_to_nonradiative_capture_eV": 2.92, "emission_peak_if_radiative_eV": 1.91, "emission_width_at_300_K_eV": 0.39}}, "bader_charges": {"method": "Bader's partition of r²SCAN's density in our DFT code, on VASP's structures and spins, in units of e. They are usually much smaller than formal charges.", "by_the_cell's_charge": {"+4": {"guest": 0.29, "atom_that_it_replaces": -2.89, "nearest_neighbours": [{"element": "Si", "count": 4, "mean_charge": 2.57, "in_the_perfect_crystal": 2.89}]}, "+3": {"guest": 0.05, "atom_that_it_replaces": -2.89, "nearest_neighbours": [{"element": "Si", "count": 4, "mean_charge": 2.5, "in_the_perfect_crystal": 2.89}]}, "+2": {"guest": -0.16, "atom_that_it_replaces": -2.89, "nearest_neighbours": [{"element": "Si", "count": 4, "mean_charge": 2.44, "in_the_perfect_crystal": 2.89}]}, "+1": {"guest": -0.32, "atom_that_it_replaces": -2.89, "nearest_neighbours": [{"element": "Si", "count": 4, "mean_charge": 2.36, "in_the_perfect_crystal": 2.89}]}, "0": {"guest": -0.46, "atom_that_it_replaces": -2.89, "nearest_neighbours": [{"element": "Si", "count": 4, "mean_charge": 2.28, "in_the_perfect_crystal": 2.89}]}, "−1": {"guest": -0.57, "atom_that_it_replaces": -2.89, "nearest_neighbours": [{"element": "Si", "count": 4, "mean_charge": 2.18, "in_the_perfect_crystal": 2.89}]}}}, "second_code": {"method": "Our DFT code repeated the stable states in r²SCAN as single points on VASP's structures and spins, with its own PAW files and its own energies of the elements. It then searched each for a lower electronic state, with the spin free and the atoms held. The structures, the band edges, any change in a larger supercell and any hydrogen-like estimate are taken from the first calculation, so those aren't checked.", "levels_above_valence_band": {"(+4/+3)": {"VASP_eV": 0.29, "dft_eV": 0.32, "difference_as_percent_of_the_gap": 1.2}, "(+3/+2)": {"VASP_eV": 0.57, "dft_eV": 0.59, "difference_as_percent_of_the_gap": 0.8}, "(+2/+1)": {"VASP_eV": 1.16, "dft_eV": 1.16, "difference_as_percent_of_the_gap": 0.2}, "(+1/0)": {"VASP_eV": 1.78, "dft_eV": 1.79, "difference_as_percent_of_the_gap": 0.1}, "(0/−1)": {"VASP_eV": 2.22, "dft_eV": 2.21, "difference_as_percent_of_the_gap": -0.3}}, "formation_energy_from_the_elements_in_mid_gap": {"VASP_eV": 9.71, "dft_eV": 9.69, "difference_as_percent": -0.2}, "search_by_charge": {"+4": "It found no state more than 0.05 eV lower.", "+3": "It found no state more than 0.05 eV lower.", "+2": "It found no state more than 0.05 eV lower.", "+1": "It found no state more than 0.05 eV lower.", "0": "It found no state more than 0.05 eV lower.", "−1": "It found no state more than 0.05 eV lower."}}, "g0w0": {"method": "Our DFT code ran G₀W₀ from r²SCAN, without spin–orbit coupling, on the host's own cell, with a k-mesh of 6×6×2, and on the defect's closed shells, with the supercell's 96 sites and one k-point. A closed shell's quasiparticle gives the level with the atoms held, and our own code corrects that for the cell's size, taking its charge as a point. VASP's energy of the relaxation that follows is added where an electron leaves, and subtracted where one arrives. A level that takes several electrons at once is the mean of its steps. These levels weren't converged in the cell's size or checked against measurements, and a d or f level can depend strongly on the functional from which G₀W₀ starts.", "host's_gap_eV": 3.47, "levels": {"(0/−1)": {"r²SCAN's_level_as_percent_of_HSE06's_gap": 71, "G₀W₀'s_level_above_its_valence_band_eV": 2.23, "as_percent_of_its_gap": 64, "steps": [{"from_charge": -1, "to_charge": 0, "G₀W₀'s_level_with_the_atoms_held_eV": 1.99, "r²SCAN's_relaxation_energy_eV": 0.31, "change_in_a_larger_supercell_eV": -0.07}]}}}}, "HSE06": {"method": {"name": "HSE06 supercell at one k-point, with the atoms relaxed from where r²SCAN left them after a search in PBEsol, and corrected for its size, with r²SCAN's changes of energy in a larger supercell of 184 atoms", "program": "Our DFT code, after the semilocal runs in VASP 6.6.1, with our own scripts for the search, the relaxations and the size correction", "known_error": "As it's run here, 22 levels of single acceptors were 0.12 eV from measured ones on average, or 29% of their mean depth. It gave no value for 2 more, which may be the harder ones. The tests of the method as it's run here weren't blind: the calculation, and our rules for which values count, were refined after results on those cases had been seen, though nothing was fitted to them."}, "values": {"host_band_gap_eV": 3.14, "stable_charges": [4, 3, 2, 1, 0, -1], "transition_levels": [{"charges": "+4/+3", "above_valence_band_eV": 0.2, "below_conduction_band_eV": 2.94}, {"charges": "+3/+2", "above_valence_band_eV": 0.44, "below_conduction_band_eV": 2.7}, {"charges": "+2/+1", "above_valence_band_eV": 1.01, "below_conduction_band_eV": 2.13}, {"charges": "+1/0", "above_valence_band_eV": 1.63, "below_conduction_band_eV": 1.51}, {"charges": "0/-1", "above_valence_band_eV": 2.05, "below_conduction_band_eV": 1.09}], "capture_of_a_carrier": {"charge_before": -1, "captures": "hole", "zero_phonon_line_eV": 2.05, "relaxation_energy_eV": 0.34, "mean_phonon_energy_meV": 82, "huang_rhys_factor": 4.1, "classical_barrier_to_nonradiative_capture_eV": 2.17, "emission_peak_if_radiative_eV": 1.71, "emission_width_at_300_K_eV": 0.41}}}, "DD-RSH-CAM": {"method": {"name": "DD-RSH-CAM supercell at one k-point, with the atoms relaxed from where r²SCAN left them after a search in PBEsol, and corrected for its size, with r²SCAN's changes of energy in a larger supercell of 184 atoms", "program": "Our DFT code, after the semilocal runs in VASP 6.6.1, with our own scripts for the search, the relaxations and the size correction", "known_error": "As it's run here, 20 levels of single acceptors were 0.53 eV from measured ones on average, or 122% of their mean depth, and mostly too deep. We count that as a miss. It gave no value for 4 more, which may be the harder ones. The tests of the method as it's run here weren't blind: the calculation, and our rules for which values count, were refined after results on those cases had been seen, though nothing was fitted to them."}, "values": {"host_band_gap_eV": 3.34, "stable_charges": [4, 3, 2, 1, 0, -1], "transition_levels": [{"charges": "+4/+3", "above_valence_band_eV": 0.38, "below_conduction_band_eV": 2.95}, {"charges": "+3/+2", "above_valence_band_eV": 0.62, "below_conduction_band_eV": 2.72}, {"charges": "+2/+1", "above_valence_band_eV": 1.17, "below_conduction_band_eV": 2.17}, {"charges": "+1/0", "above_valence_band_eV": 1.8, "below_conduction_band_eV": 1.54}, {"charges": "0/-1", "above_valence_band_eV": 2.22, "below_conduction_band_eV": 1.12}], "capture_of_a_carrier": {"charge_before": -1, "captures": "hole", "zero_phonon_line_eV": 2.22, "relaxation_energy_eV": 0.32, "mean_phonon_energy_meV": 82, "huang_rhys_factor": 3.8, "classical_barrier_to_nonradiative_capture_eV": 2.87, "emission_peak_if_radiative_eV": 1.9, "emission_width_at_300_K_eV": 0.39}}}}, "agreement": "The functionals r²SCAN, HSE06 and DD-RSH-CAM agree that this defect can turn positive (a donor level) or negative (an acceptor level), and that it is stable at a charge of +4, +3, +2, +1, 0 and −1. A level counts here however deep it is, and needn't dope the crystal. Of the levels that can be compared, (0/−1) differs most: r²SCAN, HSE06 and DD-RSH-CAM put it 71%, 65% and 66% of the way up their gaps, and differ by 6% of the gap. These results aren't independent: the hybrids start from r²SCAN's structures and spins, or from each other's, and try no other charge, and r²SCAN takes HSE06's band edges.", "formation_energy_from_the_elements_in_mid_gap": {"about": "The guest comes from its element at 0 K, and any atom that it replaces returns to its own, so no compound limits their chemical potentials. The Fermi level is in the middle of HSE06's gap, and each method has its own lowest charge there. The elements have r²SCAN's structures and magnetic orders in each method, but for weak moments and moves worth under 0.05 eV, and any change that r²SCAN found in a larger supercell is added in each. Unless it's noted otherwise, the r²SCAN and rev-vdW-DF2 values are VASP's, shifted by our DFT code's difference from it on single points in r²SCAN. The HSE06 value comes from the same code and supercells as its levels, with no dispersion forces. The rev-vdW-DF2 value comes from single points in VASP on r²SCAN's structures and spins, at each charge within 0.5 eV of the lowest in r²SCAN. HSE06's and rev-vdW-DF2's formation energies haven't been checked against measurements.", "r²SCAN": {"program": "VASP, shifted towards our DFT code", "charge": 1, "energy_eV": 9.69}, "HSE06": {"program": "our DFT code", "charge": 1, "energy_eV": 9.79, "by_charge_with_fermi_level_at_valence_band_top_eV": {"+4": 6.58, "+3": 6.78, "+2": 7.22, "+1": 8.23, "0": 9.86, "−1": 11.9}}, "rev-vdW-DF2": {"program": "VASP, shifted towards our DFT code", "charge": 1, "energy_eV": 9.49}, "agreement": {"on_the_sign": "they agree", "spread_eV": 0.3, "spread_as_percent_of_the_mean_size": 3}}, "explaining_quantities": {"about": "These are for the first supercell, and the charges that came out stable, except those whose energy is only an estimate. Each functional relaxes from the last one's structure, and stops once it's predicted to gain under 8 meV more (16 in r²SCAN, after its first step), so distances may be a few hundredths of an Å off its own minimum, or still the last one's. One k-point can split bonds that should be equal, by as much as 6% for a soft centre in a narrow gap, and so a splitting of that size doesn't show a real distortion. A guest's move off its site may be false too. Orbitals are Kohn–Sham ones at the supercell's one k-point, which misses the band edges, and count from that functional's own valence-band top with no correction for the cell's charge, so they aren't transition levels. The nearest atoms needn't all be bonded.", "host_band_edges_on_r²SCAN's_structure_with_the_mean_potentials_aligned": {"r²SCAN": {"valence_band_top_eV": 0.0, "conduction_band_bottom_eV": 2.61}, "HSE06": {"valence_band_top_eV": -0.48, "conduction_band_bottom_eV": 2.66}}, "host_static_permittivity_in_r²SCAN_principal_values": [9.8, 9.8, 10.4], "r²SCAN": {"moments_and_shares": "within VASP's atomic spheres", "nearest_atoms_of_the_replaced_atom_Å": {"Si": [1.88, 1.88, 1.88, 1.89]}, "by_charge": {"+4": {"nearest_atoms_Å": {"Si": [2.37, 2.43, 2.45, 2.47]}, "guest_off_its_site_Å": 0.1, "largest_move_of_a_host_atom_Å": 0.56, "the_cell's_moment_μB": 1, "moment_on_the_guest_μB": 0.2, "highest_filled_orbital": {"eV": 0.43, "percent_on_the_guest": 30}, "lowest_empty_orbital": {"eV": 0.96, "percent_on_the_guest": 32}}, "+3": {"is_settled": false, "nearest_atoms_Å": {"Si": [2.36, 2.37, 2.4, 2.42]}, "guest_off_its_site_Å": 0.06, "largest_move_of_a_host_atom_Å": 0.52, "the_cell's_moment_μB": 2, "moment_on_the_guest_μB": 0.42, "highest_filled_orbital": {"eV": 0.52, "percent_on_the_guest": 32}, "lowest_empty_orbital": {"eV": 1.09, "percent_on_the_guest": 32}}, "+2": {"is_settled": false, "nearest_atoms_Å": {"Si": [2.34, 2.35, 2.35, 2.35]}, "guest_off_its_site_Å": 0.02, "largest_move_of_a_host_atom_Å": 0.48, "the_cell's_moment_μB": 3, "moment_on_the_guest_μB": 0.65, "highest_filled_orbital": {"eV": 0.72, "percent_on_the_guest": 31}, "lowest_empty_orbital": {"eV": 1.28, "percent_on_the_guest": 32}}, "+1": {"is_settled": false, "nearest_atoms_Å": {"Si": [2.29, 2.33, 2.33, 2.33]}, "guest_off_its_site_Å": 0.05, "largest_move_of_a_host_atom_Å": 0.45, "the_cell's_moment_μB": 2, "moment_on_the_guest_μB": 0.45, "highest_filled_orbital": {"eV": 0.99, "percent_on_the_guest": 33}, "lowest_empty_orbital": {"eV": 1.55, "percent_on_the_guest": 35}}, "0": {"nearest_atoms_Å": {"Si": [2.27, 2.28, 2.3, 2.31]}, "guest_off_its_site_Å": 0.04, "largest_move_of_a_host_atom_Å": 0.41, "the_cell's_moment_μB": 1, "moment_on_the_guest_μB": 0.23, "highest_filled_orbital": {"eV": 1.25, "percent_on_the_guest": 36}, "lowest_empty_orbital": {"eV": 1.81, "percent_on_the_guest": 35}}, "-1": {"nearest_atoms_Å": {"Si": [2.26, 2.26, 2.26, 2.27]}, "guest_off_its_site_Å": 0.0, "largest_move_of_a_host_atom_Å": 0.38, "the_cell's_moment_μB": 0, "highest_filled_orbital": {"eV": 1.53, "percent_on_the_guest": 35}, "lowest_empty_orbital": {"eV": 2.96, "percent_on_the_guest": 7}}}}, "HSE06": {"moments_and_shares": "Hirshfeld's and Voronoi's, in our DFT code", "nearest_atoms_of_the_replaced_atom_Å": {"Si": [1.88, 1.88, 1.88, 1.89]}, "by_charge": {"+4": {"nearest_atoms_Å": {"Si": [2.38, 2.46, 2.47, 2.5]}, "guest_off_its_site_Å": 0.11, "largest_move_of_a_host_atom_Å": 0.59, "the_cell's_moment_μB": 1, "moment_on_the_guest_μB": 0.23, "highest_filled_orbital": {"eV": 0.61, "percent_on_the_guest": 18}, "lowest_empty_orbital": {"eV": 1.54, "percent_on_the_guest": 17}}, "+3": {"nearest_atoms_Å": {"Si": [2.37, 2.37, 2.43, 2.47]}, "guest_off_its_site_Å": 0.08, "largest_move_of_a_host_atom_Å": 0.54, "the_cell's_moment_μB": 2, "moment_on_the_guest_μB": 0.48, "highest_filled_orbital": {"eV": 0.71, "percent_on_the_guest": 20}, "lowest_empty_orbital": {"eV": 1.67, "percent_on_the_guest": 17}}, "+2": {"nearest_atoms_Å": {"Si": [2.36, 2.36, 2.37, 2.38]}, "guest_off_its_site_Å": 0.02, "largest_move_of_a_host_atom_Å": 0.5, "the_cell's_moment_μB": 3, "moment_on_the_guest_μB": 0.72, "highest_filled_orbital": {"eV": 0.85, "percent_on_the_guest": 19}, "lowest_empty_orbital": {"eV": 1.84, "percent_on_the_guest": 17}}, "+1": {"nearest_atoms_Å": {"Si": [2.29, 2.34, 2.34, 2.35]}, "guest_off_its_site_Å": 0.07, "largest_move_of_a_host_atom_Å": 0.46, "the_cell's_moment_μB": 2, "moment_on_the_guest_μB": 0.49, "highest_filled_orbital": {"eV": 1.1, "percent_on_the_guest": 19}, "lowest_empty_orbital": {"eV": 2.11, "percent_on_the_guest": 20}}, "0": {"nearest_atoms_Å": {"Si": [2.27, 2.29, 2.3, 2.32]}, "guest_off_its_site_Å": 0.05, "largest_move_of_a_host_atom_Å": 0.43, "the_cell's_moment_μB": 1, "moment_on_the_guest_μB": 0.25, "highest_filled_orbital": {"eV": 1.34, "percent_on_the_guest": 21}, "lowest_empty_orbital": {"eV": 2.37, "percent_on_the_guest": 20}}, "-1": {"no_atom_moved_in_this_functional": true, "nearest_atoms_Å": {"Si": [2.26, 2.26, 2.26, 2.27]}, "guest_off_its_site_Å": 0.0, "largest_move_of_a_host_atom_Å": 0.38, "the_cell's_moment_μB": 0, "highest_filled_orbital": {"eV": 1.59, "percent_on_the_guest": 21}, "lowest_empty_orbital": {"eV": 3.5, "percent_on_the_guest": 2}}}}, "DD-RSH-CAM": {"moments_and_shares": "Hirshfeld's and Voronoi's, in our DFT code", "nearest_atoms_of_the_replaced_atom_Å": {"Si": [1.88, 1.88, 1.88, 1.89]}, "by_charge": {"+4": {"nearest_atoms_Å": {"Si": [2.38, 2.46, 2.47, 2.5]}, "guest_off_its_site_Å": 0.11, "largest_move_of_a_host_atom_Å": 0.59, "the_cell's_moment_μB": 1, "moment_on_the_guest_μB": 0.22, "highest_filled_orbital": {"eV": 0.65, "percent_on_the_guest": 18}, "lowest_empty_orbital": {"eV": 1.82, "percent_on_the_guest": 17}}, "+3": {"nearest_atoms_Å": {"Si": [2.37, 2.38, 2.41, 2.46]}, "guest_off_its_site_Å": 0.08, "largest_move_of_a_host_atom_Å": 0.54, "the_cell's_moment_μB": 2, "moment_on_the_guest_μB": 0.47, "highest_filled_orbital": {"eV": 0.72, "percent_on_the_guest": 20}, "lowest_empty_orbital": {"eV": 1.92, "percent_on_the_guest": 17}}, "+2": {"nearest_atoms_Å": {"Si": [2.36, 2.36, 2.36, 2.37]}, "guest_off_its_site_Å": 0.02, "largest_move_of_a_host_atom_Å": 0.5, "the_cell's_moment_μB": 3, "moment_on_the_guest_μB": 0.71, "highest_filled_orbital": {"eV": 0.86, "percent_on_the_guest": 19}, "lowest_empty_orbital": {"eV": 2.09, "percent_on_the_guest": 17}}, "+1": {"nearest_atoms_Å": {"Si": [2.3, 2.34, 2.34, 2.35]}, "guest_off_its_site_Å": 0.06, "largest_move_of_a_host_atom_Å": 0.47, "the_cell's_moment_μB": 2, "moment_on_the_guest_μB": 0.49, "highest_filled_orbital": {"eV": 1.14, "percent_on_the_guest": 19}, "lowest_empty_orbital": {"eV": 2.39, "percent_on_the_guest": 19}}, "0": {"nearest_atoms_Å": {"Si": [2.28, 2.31, 2.32, 2.34]}, "guest_off_its_site_Å": 0.05, "largest_move_of_a_host_atom_Å": 0.44, "the_cell's_moment_μB": 1, "moment_on_the_guest_μB": 0.25, "highest_filled_orbital": {"eV": 1.4, "percent_on_the_guest": 20}, "lowest_empty_orbital": {"eV": 2.68, "percent_on_the_guest": 20}}, "-1": {"nearest_atoms_Å": {"Si": [2.27, 2.27, 2.28, 2.31]}, "guest_off_its_site_Å": 0.01, "largest_move_of_a_host_atom_Å": 0.41, "the_cell's_moment_μB": 0, "highest_filled_orbital": {"eV": 1.65, "percent_on_the_guest": 20}, "lowest_empty_orbital": {"eV": 3.71, "percent_on_the_guest": 2}}}}}, "structure": {"host": {"relaxed_in": "r²SCAN", "relaxed_by": "our DFT code", "cell": {"a": 3.078, "c": 10.077}, "sites": [["Si", "2a", 0, 0, 0], ["Si", "2b", "1/3", "2/3", 0.2501], ["C", "2a", 0, 0, 0.1874], ["C", "2b", "1/3", "2/3", 0.4381]], "starting_structure": "a calculated one from the Alexandria database"}, "defect_in_r²SCAN": {"supercell_vectors_Å": [[0.0, 0.0, 10.077], [9.233, 5.331, 0.0], [0.0, 10.662, 0.0]], "the_16_nearest_atoms_from_the_guest_by_charge_Å": {"+4": [["Si", 0.02, 0.05, -2.37], ["Si", 0.01, -2.24, 0.94], ["Si", -1.94, 1.16, 0.93], ["Si", 1.97, 1.17, 0.92], ["C", -1.54, -2.65, 0.08], ["C", 1.56, -2.65, 0.08], ["C", 0.01, -1.79, -2.51], ["C", -3.09, 0.03, 0.08], ["C", 3.11, 0.03, 0.07], ["C", -1.57, 0.95, -2.51], ["C", -1.53, 2.72, 0.08], ["C", 1.56, 2.72, 0.07], ["C", 1.61, 0.96, -2.52], ["C", 0.01, -1.78, 2.68], ["C", 1.57, 0.93, 2.66], ["C", -1.55, 0.94, 2.68]], "+3, not settled": [["Si", -0.03, 0.01, -2.36], ["Si", 1.9, 1.13, 0.85], ["Si", -0.08, -2.23, 0.87], ["Si", -1.98, 1.09, 0.87], ["C", 1.5, -2.67, 0.04], ["C", -1.57, 2.67, 0.04], ["C", 3.11, 0.01, 0.04], ["C", 1.56, 0.92, -2.55], ["C", -0.04, -1.83, -2.55], ["C", 1.55, 2.74, 0.04], ["C", -1.62, 0.92, -2.55], ["C", -3.17, -0.01, 0.04], ["C", -1.62, -2.73, 0.04], ["C", -0.03, -1.81, 2.64], ["C", 1.55, 0.92, 2.64], ["C", -1.59, 0.9, 2.63]], "+2, not settled": [["Si", -1.91, 1.1, 0.8], ["Si", 0.0, -2.21, 0.8], ["Si", 0.0, 0.0, -2.35], ["Si", 1.92, 1.1, 0.8], ["C", 1.58, 2.73, 0.01], ["C", -3.15, 0.0, 0.01], ["C", -1.58, 2.73, 0.01], ["C", -1.57, -2.74, 0.01], ["C", 3.16, 0.0, 0.01], ["C", 1.59, 0.91, -2.58], ["C", 1.58, -2.74, 0.01], ["C", -1.58, 0.91, -2.58], ["C", 0.0, -1.83, -2.58], ["C", -1.58, 0.91, 2.61], ["C", 0.0, -1.82, 2.61], ["C", 1.58, 0.91, 2.61]], "+1, not settled": [["Si", 0.01, 0.01, -2.29], ["Si", -1.87, 1.09, 0.86], ["Si", 0.01, -2.16, 0.86], ["Si", 1.88, 1.09, 0.85], ["C", -3.14, 0.01, 0.05], ["C", -1.56, -2.73, 0.05], ["C", -1.57, 2.72, 0.05], ["C", 1.57, -2.73, 0.05], ["C", 1.58, 2.72, 0.04], ["C", 3.15, 0.01, 0.04], ["C", 0.01, -1.84, -2.58], ["C", -1.59, 0.93, -2.58], ["C", 1.61, 0.93, -2.59], ["C", 1.59, 0.92, 2.65], ["C", -1.59, 0.92, 2.67], ["C", 0.0, -1.84, 2.67]], "0": [["Si", 1.83, 1.08, 0.8], ["Si", -0.03, -0.01, -2.28], ["Si", -0.08, -2.15, 0.81], ["Si", -1.9, 1.03, 0.81], ["C", 1.52, -2.73, 0.03], ["C", -1.6, 2.69, 0.03], ["C", 3.16, 0.0, 0.02], ["C", 1.57, 0.92, -2.6], ["C", 1.58, 2.76, 0.02], ["C", -0.03, -1.86, -2.6], ["C", -1.63, 0.91, -2.6], ["C", -3.21, -0.01, 0.02], ["C", 1.58, 0.92, 2.65], ["C", -1.63, -2.78, 0.02], ["C", -0.03, -1.85, 2.64], ["C", -1.62, 0.91, 2.64]], "-1": [["Si", 1.85, 1.06, 0.76], ["Si", -1.84, 1.07, 0.75], ["Si", 0.01, -2.13, 0.75], ["Si", -0.01, 0.0, -2.27], ["C", 1.6, 2.76, 0.0], ["C", 3.19, 0.01, 0.0], ["C", -1.59, -2.77, 0.0], ["C", -3.19, 0.01, 0.0], ["C", -1.61, 2.76, 0.0], ["C", 1.59, -2.78, 0.0], ["C", 1.6, 0.92, 2.62], ["C", 0.0, -1.85, 2.61], ["C", -1.6, 0.92, 2.62], ["C", 1.6, 0.92, -2.62], ["C", 0.0, -1.85, -2.63], ["C", -1.6, 0.92, -2.63]]}}}, "notes": {"on all the methods": ["Charges from +5 to −1 were calculated, in a supercell of 96 atoms whose images lie 10.1 Å apart. There, at one mean-value k-point, away from Γ, VASP relaxed 101 defect structures with PBEsol, and then, with r²SCAN, the best at each charge that the defect held. A relaxation stops, often at its first step in the second functional, once it is predicted to gain under 4 meV more in the first or 8 meV in the second (16 after its first step), and that gain is counted. One that runs out of steps may have up to 50 meV left. The size correction (after Kumagai and Oba) uses a static permittivity of 9.8 to 10.4 by axis. Of the structures in PBEsol, 36 began from random distortions on the reported site, at charges of +5, +4, +3, +2, +1, 0 and −1. Where PBEsol left other forms near the best there, the lowest few were relaxed in r²SCAN too. That stage found no clearly lower state that is counted. Each of two sites of C had its own search through the charges. The numbers here are for the site C2, on which the defect costs least in r²SCAN, to within 0.05 eV, at a charge of 0.", "The levels on the other site are only for information, and are from r²SCAN's energies in the first supercell, counted from HSE06's valence-band top. On C1 it costs 0.06 eV more in mid-gap, and has (+4/+3) at 0.44 eV; (+3/+2) at 0.96 eV; (+2/+1) at 1.33 eV; (+1/0) at 1.78 eV; (0/−1) at 2.28 eV.", "Only the nearest neighbours are listed, so longer bonds may be left out.", "An element's sites are numbered in the order in which the structure lists them.", "Every value leaves out spin–orbit coupling, which in r²SCAN hardly changes the host's gap.", "The host was relaxed with its symmetry kept. On a coarser k-mesh that both codes took, VASP's gap with the supercell's PAW files differs from our DFT code's in HSE06 by +0.004 eV (+0.1%), and in DD-RSH-CAM by +0.027 eV (+0.8%).", "DD-RSH-CAM's share of exact exchange comes from the electronic permittivity in r²SCAN, and wasn't made self-consistent. Fitted to the screening in the random-phase approximation on r²SCAN's bands, its inverse range is 1.45 Å⁻¹.", "The search can still miss a lower structure. In 91 settled defects of a random sample, twelve further random starting structures at each charge that they held lowered the least energy at some Fermi level by over 0.1 eV in 11, in r²SCAN's first supercell. The median of those falls was 0.4 eV (17% of the gap), and the largest 1.9 eV. Counting unstable charges too, 27 of 424 states fell by over 0.1 eV. This record's values include no such further random structures.", "To scale any error here, 0.1 eV is 3.2% of this crystal's gap in HSE06. The tests and other runs of ours that the methods' notes cite mostly used earlier builds of the programs."], "on r²SCAN": ["Aligned by the mean electrostatic potential, HSE06's valence-band top lies 0.48 eV below r²SCAN's, and its conduction-band bottom 0.05 eV above r²SCAN's, whose gap is 2.61 eV with the supercell's settings. Unless it is said below, a deep level stays put while those edges move, so its depth changes by that edge's shift.", "With r²SCAN, VASP also relaxed the states that are stable or nearly so in a larger supercell, of 184 atoms whose images lie 13.0 Å apart, and corrected them likewise. That changed their energies by −0.34 eV at +5, −0.27 eV at +4, −0.09 eV at +3, −0.11 eV at +2, −0.08 eV at +1, 0.00 eV at 0 and −0.07 eV at −1. The results include those changes, while the structures and the relaxation that follows a capture are the first cell's. Any other charge takes the change of the nearest one that was repeated. Counting from the valence-band top, the first cell alone gave (+4/+3) at 0.11 eV; (+3/+2) at 0.59 eV; (+2/+1) at 1.12 eV; (+1/0) at 1.70 eV; (0/−1) at 2.30 eV. A still larger cell might move (+4/+3) by up to as much again, either way.", "At a charge of −1, it has 4 Si at 2.26 Å, where C had 4 Si at 1.89 Å. At a charge of 0, with one unpaired electron and 49% of the atoms' spin on one In and one Si, it has 4 Si at 2.27 to 2.31 Å, where C had 4 Si at 1.89 Å. At a charge of +1, with two unpaired electrons and 34% of the atoms' spin on one In, it has 4 Si at 2.29 to 2.33 Å, where C had 4 Si at 1.89 Å. At a charge of +2, with three unpaired electrons and 35% of the atoms' spin on one In, it has 4 Si at 2.35 Å, where C had 4 Si at 1.89 Å. At a charge of +3, with two unpaired electrons and 35% of the atoms' spin on one In, it has 4 Si at 2.36 to 2.42 Å, where C had 4 Si at 1.89 Å.", "At a charge of −1 the defect can capture a hole from the valence-band top, which frees 2.22 eV. The atoms then move, by 0.9 amu^½ Å in mass-weighted distance, and give 0.31 eV to phonons, so the emission peaks at 1.91 eV. Of that relaxation, 0.10 eV is the correction for the cell's size, mostly for the ions' polarisation beyond it. The motion and its forces are only those within the cell. By the forces that set off that motion, the phonons' mean energy is 82 meV, and so the Huang–Rhys factor is 3.8. That makes the band 0.38 eV wide at half its height in the cold, and 0.39 eV at 300 K. The two states' parabolas cross 2.9 eV up, which is the classical barrier to capture without light. Any error in HSE06's gap passes into these energies. Stiff modes rule the phonons' mean energy, so the Huang–Rhys factor is a lower bound. In our tests of an earlier version of this method in GaN, emission peaks were 0.15 to 0.9 eV too low, or 4 to 26% of its gap.", "The spin isn't settled, since in the first supercell, with no unpaired electrons the charge of +3 lies only about 0.09 eV higher than with two; and with one unpaired electron the charge of +2 lies only about 0.03 eV higher than with three; and with no unpaired electrons the charge of +1 lies only about 0.08 eV higher than with two. That near the valence-band top, and at so high a charge, (+4/+3) may not lie in the gap at all, given the error of the correction for the cell's size.", "The supercell's shape and volume were held, and the strain around this In reaches its images, so the formation energies may be too high or too low.", "At a charge of +5, where it isn't stable, the last carriers may be the band's own, which only so small a cell holds near the defect. The size correction reaches 5.4 eV in the first supercell, so the energy at a charge of +5, +4 and +3 is less sure. The level (+4/+3) lies inside r²SCAN's own valence band, and would leave the gap if it moved with that edge to HSE06's. Its structure at a charge of +4 isn't described here, and may differ by bonds that are broken or made. HSE06 often makes so wide a gap too narrow, by a few tenths of an eV or, in the widest, by over 2 eV, so levels may lie further from one edge or both than is given, and one just inside the true gap may be missed. The edges' error also passes into the formation energies of charged states, and of those with a shallow or localised carrier.", "The chemical potentials rest on energies at 0 K in r²SCAN, by our DFT code, of the elements, the host and any competing phases, each relaxed within its symmetry and searched for lower magnetic states in small cells. Those phases were picked from lists of known and predicted crystals by earlier calculations and learned potentials' estimates, so one may have been missed. Unmeasured cells that seem to be only the host with a little of the guest weren't counted."], "on HSE06": ["Our DFT code then relaxed the perfect cell and ten of the defect's structures in HSE06, on the same lattice. The perfect cell's atoms hardly moved. The valence-band top and the gap of 3.14 eV are HSE06's by our DFT code for the crystal's own cell, whose atoms were relaxed likewise, but on a k-mesh and with its symmetry kept. That hardly changed the gap.", "At each structure's end our DFT code searched for a lower electronic state, with the net spin free. The atoms were held in that search, so it can miss a state that is lower only once they have moved. For the states that count it found none more than 0.03 eV lower.", "With r²SCAN, VASP also relaxed the states that are stable or nearly so in a larger supercell, of 184 atoms whose images lie 13.0 Å apart, and corrected them likewise. That changed their energies by −0.34 eV at +5, −0.27 eV at +4, −0.09 eV at +3, −0.11 eV at +2, −0.08 eV at +1, 0.00 eV at 0 and −0.07 eV at −1. HSE06 wasn't run in that cell, and its energies at those charges are given the same changes. A still larger cell might move a level by up to as much again, either way. Any other charge takes the change of the nearest one that was repeated.", "As the Fermi level rises through the gap, the defect's charge goes from +4 to +3, then +2, then +1, then 0, then −1. (+4/+3) lies 0.20 eV above the valence-band top and 2.94 eV below the conduction-band bottom. (+3/+2) lies 0.44 eV above the valence-band top and 2.70 eV below the conduction-band bottom. (+2/+1) lies 1.01 eV above the valence-band top and 2.13 eV below the conduction-band bottom. (+1/0) lies 1.63 eV above the valence-band top and 1.51 eV below the conduction-band bottom. (0/−1) lies 2.05 eV above the valence-band top and 1.09 eV below the conduction-band bottom.", "Counting from the valence-band top, the study from r²SCAN's energies, in the same gap, has (+4/+3) at 0.29 eV; (+3/+2) at 0.57 eV; (+2/+1) at 1.16 eV; (+1/0) at 1.78 eV; (0/−1) at 2.22 eV.", "At a charge of −1, it has 4 Si at 2.26 Å, where C had 4 Si at 1.89 Å. At a charge of 0, with one unpaired electron and 52% of the atoms' spin on one In and two Si, it has 4 Si at 2.27 to 2.32 Å, where C had 4 Si at 1.89 Å. At a charge of +1, with two unpaired electrons and 35% of the atoms' spin on one In and one Si, it has 4 Si at 2.29 to 2.35 Å, where C had 4 Si at 1.89 Å. At a charge of +2, with three unpaired electrons, it has 4 Si at 2.36 to 2.38 Å, where C had 4 Si at 1.89 Å. At a charge of +3, with two unpaired electrons and 34% of the atoms' spin on one In and one Si, it has 4 Si at 2.37 to 2.47 Å, where C had 4 Si at 1.89 Å.", "The defect's own relaxation in HSE06 gained 0.05 eV at +5, 0.02 eV at +4, 0.01 eV at +3, 0.00 eV at +2, 0.01 eV at +1, 0.00 eV at 0 and 0.00 eV at −1.", "At a charge of −1 the defect can capture a hole from the valence-band top, which frees 2.05 eV. The atoms then move, by 1.0 amu^½ Å in mass-weighted distance, and give 0.34 eV to phonons, so the emission peaks at 1.71 eV. Of that relaxation, 0.10 eV is the correction for the cell's size, mostly for the ions' polarisation beyond it. The motion and its forces are only those within the cell. By the forces that set off that motion, the phonons' mean energy is 82 meV, and so the Huang–Rhys factor is 4.1. That makes the band 0.39 eV wide at half its height in the cold, and 0.41 eV at 300 K. The two states' parabolas cross 2.2 eV up, which is the classical barrier to capture without light. Any error in HSE06's gap passes into these energies. Stiff modes rule the phonons' mean energy, so the Huang–Rhys factor is a lower bound. This hybrid's light, as it's calculated here, wasn't checked against measurement.", "That near the valence-band top, and at so high a charge, (+4/+3) may not lie in the gap at all, given the error of the correction for the cell's size.", "HSE06 often makes so wide a gap too narrow, by a few tenths of an eV or, in the widest, by over 2 eV, so levels may lie further from one edge or both than is given, and one just inside the true gap may be missed."], "on DD-RSH-CAM": ["Our DFT code then relaxed the perfect cell and ten of the defect's structures in DD-RSH-CAM, on the same lattice. The perfect cell's atoms hardly moved. The valence-band top and the gap of 3.34 eV are DD-RSH-CAM's by our DFT code for the crystal's own cell, whose atoms were relaxed likewise, but on a k-mesh and with its symmetry kept. That hardly changed the gap. DD-RSH-CAM's share of exact exchange falls from 100% at short range to 15% at long range, which is the inverse of the crystal's electronic permittivity, and is half way between at 0.3 Å.", "At each structure's end our DFT code searched for a lower electronic state, with the net spin free. The atoms were held in that search, so it can miss a state that is lower only once they have moved. For the states that count it found none more than 0.03 eV lower.", "With r²SCAN, VASP also relaxed the states that are stable or nearly so in a larger supercell, of 184 atoms whose images lie 13.0 Å apart, and corrected them likewise. That changed their energies by −0.34 eV at +5, −0.27 eV at +4, −0.09 eV at +3, −0.11 eV at +2, −0.08 eV at +1, 0.00 eV at 0 and −0.07 eV at −1. DD-RSH-CAM wasn't run in that cell, and its energies at those charges are given the same changes. A still larger cell might move a level by up to as much again, either way. Any other charge takes the change of the nearest one that was repeated.", "As the Fermi level rises through the gap, the defect's charge goes from +4 to +3, then +2, then +1, then 0, then −1. (+4/+3) lies 0.38 eV above the valence-band top and 2.95 eV below the conduction-band bottom. (+3/+2) lies 0.62 eV above the valence-band top and 2.72 eV below the conduction-band bottom. (+2/+1) lies 1.17 eV above the valence-band top and 2.17 eV below the conduction-band bottom. (+1/0) lies 1.80 eV above the valence-band top and 1.54 eV below the conduction-band bottom. (0/−1) lies 2.22 eV above the valence-band top and 1.12 eV below the conduction-band bottom.", "Counting from the valence-band top, the study from r²SCAN's energies, in HSE06's gap of 3.1 eV, has (+4/+3) at 0.29 eV; (+3/+2) at 0.57 eV; (+2/+1) at 1.16 eV; (+1/0) at 1.78 eV; (0/−1) at 2.22 eV. That puts (+4/+3) 2.85 eV, (+3/+2) 2.57 eV, (+2/+1) 1.98 eV, (+1/0) 1.36 eV and (0/−1) 0.92 eV below HSE06's conduction-band bottom.", "At a charge of −1, it has 4 Si at 2.27 to 2.31 Å, where C had 4 Si at 1.89 Å. At a charge of 0, with one unpaired electron and 52% of the atoms' spin on one In and two Si, it has 4 Si at 2.28 to 2.34 Å, where C had 4 Si at 1.89 Å. At a charge of +1, with two unpaired electrons and 34% of the atoms' spin on one In and one Si, it has 4 Si at 2.30 to 2.35 Å, where C had 4 Si at 1.89 Å. At a charge of +2, with three unpaired electrons, it has 4 Si at 2.36 Å, where C had 4 Si at 1.89 Å. At a charge of +3, with two unpaired electrons and 33% of the atoms' spin on one In and one Si, it has 4 Si at 2.37 to 2.46 Å, where C had 4 Si at 1.89 Å.", "The defect's own relaxation in DD-RSH-CAM gained 0.06 eV at +5, 0.02 eV at +4, 0.02 eV at +3, 0.01 eV at +2, 0.01 eV at +1, 0.01 eV at 0 and 0.00 eV at −1.", "At a charge of −1 the defect can capture a hole from the valence-band top, which frees 2.22 eV. The atoms then move, by 1.0 amu^½ Å in mass-weighted distance, and give 0.32 eV to phonons, so the emission peaks at 1.90 eV. Of that relaxation, 0.10 eV is the correction for the cell's size, mostly for the ions' polarisation beyond it. The motion and its forces are only those within the cell. By the forces that set off that motion, the phonons' mean energy is 82 meV, and so the Huang–Rhys factor is 3.8. That makes the band 0.38 eV wide at half its height in the cold, and 0.39 eV at 300 K. The two states' parabolas cross 2.9 eV up, which is the classical barrier to capture without light. Any error in DD-RSH-CAM's gap passes into these energies. Stiff modes rule the phonons' mean energy, so the Huang–Rhys factor is a lower bound. This hybrid's light, as it's calculated here, wasn't checked against measurement."]}, "run_times": ["HSE06 single point, with a search for lower states, in our DFT code (96 atoms): 147 s on 8 vCPUs (AMD EPYC).", "HSE06 relaxation, with a search for lower states, in our DFT code, 2 runs (96 atoms): 65 to 890 s each on 8 vCPUs (AMD EPYC).", "HSE06 band edges of the host in our DFT code, 2 runs (8 atoms): 6 to 9 s each on 16 vCPUs (AMD EPYC).", "HSE06 relaxation of the host's own cell in our DFT code (8 atoms): 11 s on 8 vCPUs (AMD EPYC).", "HSE06 relaxation, with a search for lower states, in our DFT code, 10 runs (96 atoms): 10 to 39 s each on one H200.", "DD-RSH-CAM single point, with a search for lower states, in our DFT code (96 atoms): 237 s on 8 vCPUs (AMD EPYC).", "DD-RSH-CAM relaxation, with a search for lower states, in our DFT code, 2 runs (96 atoms): 75 to 1,786 s each on 8 vCPUs (AMD EPYC, Intel Xeon).", "DD-RSH-CAM band edges of the host in our DFT code, 2 runs (8 atoms): 7 to 9 s each on 16 vCPUs (AMD EPYC).", "DD-RSH-CAM relaxation of the host's own cell in our DFT code (8 atoms): 19 s on 8 vCPUs (AMD EPYC).", "DD-RSH-CAM relaxation, with a search for lower states, in our DFT code, 10 runs (96 atoms): 17 to 43 s each on one H200.", "HSE06 single point, with a search for lower states, in our DFT code (96 atoms): 13 s on one H200.", "DD-RSH-CAM single point, with a search for lower states, in our DFT code (96 atoms): 30 s on one H200.", "HSE06 single point of a reference in our DFT code, 2 runs (1 to 4 atoms): 16 to 20 s each on 8 vCPUs (AMD EPYC).", "r²SCAN single point, with a search for lower states, in our DFT code, 7 runs (96 atoms): 39 to 128 s each on 8 vCPUs (AMD EPYC, Intel Xeon).", "r²SCAN single point of a reference in our DFT code, 2 runs (1 to 4 atoms): 3 to 4 s each on 8 vCPUs (AMD EPYC).", "G₀W₀ of the host in our DFT code (8 atoms): 7 s on 16 vCPUs (AMD EPYC).", "G₀W₀ of a doped supercell in our DFT code (96 atoms): 35 s on 16 vCPUs (AMD EPYC)."]}